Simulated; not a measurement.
{"fragment": "CH3NC(CH3)NCH2", "formula": "C4H8N2", "face": "CoAl(110)", "about": "Part of a network of reactions for the thermal atomic layer deposition of CoAl on itself. The slab was cut from the crystal at rev-vdW-DF2's lattice (a = 2.839 Å), and is 6.2 Å thick, with its lowest 50% of atoms held and Al and Co outermost. It's the face that NiAl and RhAl have lowest in rev-vdW-DF2, and its surface energy is 5% above that of CoAl's own lowest, (210), at the middle of the film's range of chemical potentials. In rev-vdW-DF2's tests of this slab with Cl, CO and an adatom, a finer k-mesh than the energies' moved an energy of adsorption by up to 0.02 eV (0.8%), a wider cell (where the site was the same) by 0.006 eV (0.3%), and more held layers by 0.04 eV (1.9%), where the percentages are of those energies' mean size. The clean slab has no moment in rev-vdW-DF2, but r²SCAN+rVV10 has a magnetic state that is 41 meV an atom lower, which isn't used.", "method": "Plane-wave PAW DFT. rev-vdW-DF2 made the structures and vibrations, from starts that learned potentials proposed, and r²SCAN+rVV10, optB88-vdW and RPBE are single points on those structures. optB88-vdW is close kin to rev-vdW-DF2, so their agreement shows little, and RPBE has no dispersion, so it binds large fragments too weakly. A star marks what is adsorbed. Each fragment is alone in its cell on a clean face, where a film that grows is crowded and rough. Energies are electronic, with no zero-point energy unless they say so. The slab is Al32Co32, with its lowest 32 atoms held, in a cell of 0.91 nm² by 25 Å, with a dipole correction. Its k-mesh is 2×2 shifted for structures and 3×3 shifted for energies, which are extrapolated from a Gaussian smearing of 0.2 eV. Each energy had a search for lower electronic states. rev-vdW-DF2's also tested for a magnet, and the other methods have spin only where it found one. Free molecules and solids were relaxed in rev-vdW-DF2 too, in cells and meshes of their own, and each method has one cutoff for them and the slab. Atoms count as bonded within 1.22 times the sum of their covalent radii plus 0.1 Å, and hollows of different stacking aren't told apart. Wavenumbers are with the slab held still, so by the reduced mass the stretch of a bond to one of its atoms is too low, by up to about half where that atom is much the lighter.", "search": "The learned potential PET-MAD relaxed 112 starts, which were made by docking it at random sites. It then tried 96 changes to the lowest. Another learned potential relaxed 144 more starts. DFT relaxed 5 of the proposed structures.", "known_errors": ["Against 9 binding energies of H, O and small molecules on Ru, Rh and Ir, derived from measurements, the mean absolute error was 0.33 eV (29% of the mean size) in rev-vdW-DF2, 0.49 (43%) in r²SCAN+rVV10, 0.33 (29%) in optB88-vdW and 0.29 (25%) in RPBE. In rev-vdW-DF2, all of them were too strong. RPBE's error is mostly that of NH₃ and two alkanes, which it binds too weakly or not at all. In rev-vdW-DF2, 7 differences between them of over 0.2 eV (0.61 on average) were 25% off, and 100% had the right sign. So rev-vdW-DF2 missed our pass mark (0.2 eV and 25%, with differences under 50% off and 85% right in sign). Trends between faces are barely tested. No measured case had a halogen, a precursor or a large ligand, or was on Mo or a compound.", "A random 75 early fragments were searched again, about three times as hard and from another seed. In rev-vdW-DF2 that found a state over 0.1 eV lower (3% of a mean formation energy) in 6 of them, by at most 0.8 eV. The larger ones among them had had about 50 to 65 starts on PET-MAD, where later ones have 112."], "first_starts_that_became_something_else_on_PET-MAD": {"CH3NC(CH3)NCH* + H*": 1}, "adsorption_energy_eV": {"reaction": "CH3NC(CH3)NCH2(g) → CH3NC(CH3)NCH2*", "rev-vdW-DF2": -3.03, "r²SCAN+rVV10": -3.37, "optB88-vdW": -2.95, "RPBE": -1.22, "range": "2.15 eV, 81% of their mean size (0.42 eV without RPBE)", "signs": "agree"}, "formation_energy_eV": {"reaction": "4 CH4(g) + 2 NH3(g) → CH3NC(CH3)NCH2* + 7 H2(g)", "rev-vdW-DF2": 3.11, "r²SCAN+rVV10": 3.55, "optB88-vdW": 3.08, "RPBE": 5.57, "range": "2.49 eV, 65% of their mean size (0.47 eV without RPBE)", "signs": "agree"}, "desorption": {"about": "Whole, by detailed balance with an ideal gas, assuming that every collision sticks with no barrier, on 15 sites a nm². It may react sooner. The adsorbate's atoms vibrate harmonically on a rigid slab, with imaginary modes and those under 50 cm⁻¹ raised to that, which understates the entropy of what is loosely bound.", "°C": [200, 300, 400], "rev-vdW-DF2_zero_point_change_on_adsorbing_eV": 0.05, "free_energy_of_adsorption_at_10_Pa_eV": {"rev-vdW-DF2": [-1.42, -1.09, -0.76], "r²SCAN+rVV10": [-1.76, -1.42, -1.1], "optB88-vdW": [-1.34, -1.01, -0.68], "RPBE": [0.39, 0.72, 1.05]}, "log10_rate_constant_per_s": {"rev-vdW-DF2": [-11.2, -5.7, -1.8], "r²SCAN+rVV10": [-14.8, -8.6, -4.3], "optB88-vdW": [-10.3, -5.0, -1.2], "RPBE": [8.1, 10.3, 11.7], "range": [22.9, 18.9, 16.0], "range_without_RPBE": [4.5, 3.6, 3.1]}}, "in_rev-vdW-DF2": {"bonded": "C to 1 Co (×2); N to 1 Al and 1 Co (×2)", "bonds_to_the_slab_Å": {"C1–Co(s)": [2.02], "N4–Al(s)": [2.0], "N4–Co(s)": [2.0], "C5–Co(s)": [2.01], "N10–Al(s)": [1.94], "N10–Co(s)": [2.08]}, "own_bonds_Å": {"C1–N4": 1.47, "N4–C5": 1.4, "C5–C6": 1.51, "C5–N10": 1.44, "N10–C11": 1.48}, "bader_charge_e": -1.44, "bader_charges_e": {"C1": 0.09, "N4": -1.27, "C5": 0.6, "C6": 0.02, "N10": -1.26, "C11": 0.3}, "work_function_eV": {"clean": 5.0, "with_it": 4.03}, "d_band_centre_of_the_bonded_atoms_when_clean_eV": -0.72, "largest_move_of_a_slab_atom_Å": 0.22, "wavenumbers_cm-1": "122 139 153 197 239 245 278 296 336 349 417 464 509 559 594 624 754 885 960 1003 1009 1074 1095 1103 1133 1187 1270 1353 1390 1411 1420 1423 1437 1444 2904 2922 2930 2973 2988 2990 2999 3033", "poses_and_their_eV_above_it_on_the_structures_mesh": [["C to 1 Co (×2); N to 1 Al and 1 Co (×2)", 0.0], ["C to 1 Co; N to 1 Al and 1 Co; N to 1 Al", 0.12], ["C to 1 Al and 2 Co; H to 1 Co; N to 1 Al and 1 Co; N to 1 Al", 0.16], ["C to 1 Co; N to 1 Al and 1 Co (×2)", 0.21], ["C to 2 Co; H to 1 Co; N to 1 Al and 1 Co; N to 1 Co", 0.24]], "structure_Å": "C1 0.00 0.00 1.77; H2 -0.72 0.60 2.34; H3 0.27 -0.89 2.36; N4 1.23 0.73 1.43; C5 1.43 2.08 1.74; C6 0.64 2.71 2.86; H7 0.80 3.80 2.86; H8 0.97 2.32 3.84; H9 -0.44 2.54 2.77; N10 2.74 2.61 1.48; C11 3.50 2.98 2.69; H12 3.11 3.90 3.16; H13 4.55 3.16 2.41; H14 3.48 2.15 3.42; Co(s) -0.65 -0.44 -0.10; Al(s) 1.94 -0.50 0.03; Co(s) 0.81 1.87 -0.16; Al(s) 3.60 1.72 -0.01; Co(s) 2.53 4.00 -0.06"}, "run_times": ["a search for a fragment's poses with the learned potential PET-MAD (78 atoms): 536 s on 16 vCPUs (AMD EPYC).", "relaxations with a learned potential, and not DFT (78 atoms): 31 s on one shared H100.", "rev-vdW-DF2 relaxation of a slab, 6 runs (64 to 78 atoms): 17 to 264 s each on 16 vCPUs (AMD EPYC, Intel Xeon).", "rev-vdW-DF2 single point on a slab, with a search for lower electronic states, 3 runs (64 to 78 atoms): 11 to 973 s each on 16 vCPUs (AMD EPYC, Intel Xeon).", "r²SCAN+rVV10 single point on a slab, with a search for lower electronic states, 2 runs (64 to 78 atoms): 66 to 137 s each on 16 vCPUs (AMD EPYC, Intel Xeon).", "optB88-vdW single point on a slab, with a search for lower electronic states, 2 runs (64 to 78 atoms): 23 to 147 s each on 16 vCPUs (AMD EPYC, Intel Xeon).", "RPBE single point on a slab, with a search for lower electronic states, 2 runs (64 to 78 atoms): 18 to 33 s each on 16 vCPUs (AMD EPYC).", "rev-vdW-DF2 force constants of an adsorbate by finite differences in the DFT code, 3 runs (78 atoms): 244 to 1,174 s each on 16 vCPUs (AMD EPYC, Intel Xeon)."]}